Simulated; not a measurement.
{"formula": "Fr2FeF6", "space_group": "I4/mmm", "property": "refractive index and optical absorption", "method": {"name": "r²SCAN+U by independent particles, moved to HSE06's gap, without excitons, local fields, phonons or spin–orbit coupling", "program": "dft", "known_error": "We have no test on magnets, and in our tests on 54 other crystals with direct gaps over 1.2 eV, it missed the refractive index measured below the gap by 3% on average."}, "notes": ["The onsets share the error of HSE06's gap. In our tests on 44 magnetic insulators of 3d metals, HSE06 missed the measured gap, mostly an edge of absorption, by 0.7 eV on average, and was usually too wide.", "Coordinates of k are in the reciprocal axes of the conventional cell.", "The remaining notes are on the crystal's structure and ground state.", "Nearly all the compounds of Fr from which the hull is built are copies of like elements' compounds, so a missing competing phase is likelier than usual.", "In our tests on five chlorides and bromides, the gap in r²SCAN with a U was up to 1.5 eV too narrow. We have tested no fluoride, whose gap may be several eV too narrow.", "r²SCAN+U can choose the wrong magnetic order, or give one to a crystal that really has none.", "With a U, an order of the d orbitals can distort a crystal far more than it really does."], "caution": "Some of these results are doubtful; see the notes after them.", "structure": {"cell": {"a": 6.638, "c": 8.746}, "sites": [["Fr", "4d", 0, 0.5, 0.25], ["Fe", "2a", 0, 0, 0], ["F", "4e", 0, 0, 0.2023], ["F", "8h", 0.2007, 0.2007, 0]], "relaxed_in": "r²SCAN+U (U = 2.5 eV on Fe)", "starting_structure": "a guess, made by putting other elements into another crystal's structure, with its cell estimated from like compounds, by learned potentials and a fit to DFT's volumes"}, "values": {"refractive_index_at_long_wavelengths": 1.59, "electronic_permittivity": 2.52, "refractive_index_at_589_nm": 1.64, "refractive_index_at_589_nm_by_polarisation": {"across c": 1.62, "along c": 1.67}, "birefringence_at_long_wavelengths": 0.049, "birefringence_at_589_nm": 0.056, "abbe_number": null, "onset_of_direct_absorption_at_1_per_μm_eV": 2.26, "onset_above_band_gap_eV": 0.12, "onset_of_direct_absorption_at_10_per_μm_eV": 4.21, "direct_absorption_at_589_nm_per_μm": 0, "efficiency_of_an_ideal_solar_cell_0.5_μm_thick_by_direct_absorption_percent": 3.7}, "ground_state": {"method": "r²SCAN+U", "program": "dft", "energy_above_hull_meV_per_atom": 0, "magnetic_order": "ferromagnetic", "kind_of_order_is_decided_in_this_method": false}, "notes_on_the_results": {"notes": ["Every transition is moved up by 1.48 eV, which makes the least direct gap 2.14 eV, as in HSE06. That is also its band gap.", "The transition across r²SCAN+U's least direct gap, at the zone-boundary point k = (0, 0, 1), is forbidden or nearly so: its Kane energy 2|p|²/m is under 0.01 eV. No transition at that point up to 3.0 eV higher has a mean Kane energy of 1 eV.", "The polarisations' onsets lie close together: their spread, from where one reaches 1 per μm to where all do, is 0.01 eV.", "Up to 9 eV, the mean ε₂, smoothed by 0.1 eV, has 6 peaks, of which the lowest in energy and the most prominent are 0.52 at 4.0 eV, 0.80 at 4.7 eV, 2.9 at 5.9 eV and 1.2 at 7.7 eV.", "The mean index rises by 0.0002 from 656 to 486 nm, for an Abbe number of 2781.7, which doesn't count, since the crystal absorbs at or near those wavelengths.", "Sunlight (AM1.5G) offers 11.7 mA/cm² above the band gap of 2.14 eV, of which a film 500 nm thick on a mirror, with no reflection at its front, absorbs 2.3. With only the radiative loss of a perfect absorber with that gap, a film's efficiency would be 3.7%. That is as uncertain as the absorption near the edge.", "The shift exceeds the gap that it corrects, so the strength of the absorption near the edge is uncertain. Where that absorption is strong, the index is uncertain too, even at long wavelengths. In a magnet one shift for all transitions is crude, and those within an ion's own shell, which colour many such crystals, are missing.", "The remaining notes are on the crystal's structure and ground state.", "The crystal's relaxation began in space group Fm-3m with 9 atoms in the primitive cell, and didn't keep that symmetry.", "The magnetic order is undecided, since the lowest states are too close to rank with confidence."]}, "run_times": {"this_property": ["HSE06 single point with band energies (9 atoms, 75 k-points, bands at 6 k-points, spin-polarised): 14 s on 32 vCPUs (AMD EPYC).", "r²SCAN+U single point with independent-particle optics, 2 runs (9 atoms, 192 k-points, spin-polarised): 71 s (1 k-point for the optics, 19 empty bands) and 16 min (42 empty bands, k·p interpolation between the k-points) on 4 vCPUs (Intel Xeon).", "Together these used 78 vCPU-minutes."]}}